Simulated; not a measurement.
{"formula": "C16H12CdO5", "space_group": "P2/c", "property": "electric field gradients and quadrupole couplings", "method": {"name": "r²SCAN+rVV10", "program": "dft", "known_error": "In our tests on 74 crystals, 83 quadrupole couplings of various elements lay typically 10% from the measured ones, and within 25% four times in five, though small ones can be far off."}, "notes": ["The gradients are for atoms at rest. Vzz is the tensor's principal value of largest size. A coupling is the size of eQVzz/h, for the isotope's tabulated quadrupole moment Q (Stone, IAEA, INDC(NDS)-0833, 2021). A site's number counts its element's sites in the structure's order.", "Our tests had no ²H. Where water or a CH₃, NH₃ or NH₄ group turns, a measured coupling is an average, and can be far smaller.", "The remaining notes are on the crystal's structure and ground state.", "The gap in r²SCAN+rVV10 is typically 20 to 30% too narrow, by our tests."], "caution": "The crystal's structure or ground state is in some doubt; see the notes after the results.", "values": {"sites": {"Cd": {"Vzz_1e21_V_per_m2": -10.3, "asymmetry": 0.09}, "H1": {"Vzz_1e21_V_per_m2": 3.47, "asymmetry": 0.13, "isotope": "2H", "quadrupole_coupling_size_MHz": 0.239, "highest_NQR_line_MHz": 0.187}, "H2": {"Vzz_1e21_V_per_m2": 2.84, "asymmetry": 0.05, "isotope": "2H", "quadrupole_coupling_size_MHz": 0.196, "highest_NQR_line_MHz": 0.15}, "H3": {"Vzz_1e21_V_per_m2": 2.83, "asymmetry": 0.03, "isotope": "2H", "quadrupole_coupling_size_MHz": 0.196, "highest_NQR_line_MHz": 0.148}, "H4": {"Vzz_1e21_V_per_m2": 2.87, "asymmetry": 0.07, "isotope": "2H", "quadrupole_coupling_size_MHz": 0.198, "highest_NQR_line_MHz": 0.152}, "H5": {"Vzz_1e21_V_per_m2": 2.88, "asymmetry": 0.06, "isotope": "2H", "quadrupole_coupling_size_MHz": 0.199, "highest_NQR_line_MHz": 0.153}, "H6": {"Vzz_1e21_V_per_m2": 2.81, "asymmetry": 0.08, "isotope": "2H", "quadrupole_coupling_size_MHz": 0.194, "highest_NQR_line_MHz": 0.15}, "C1": {"Vzz_1e21_V_per_m2": 3.91, "asymmetry": 0.46}, "C2": {"Vzz_1e21_V_per_m2": 2.16, "asymmetry": 0.64}, "C3": {"Vzz_1e21_V_per_m2": 3.5, "asymmetry": 0.09}, "C4": {"Vzz_1e21_V_per_m2": 3.55, "asymmetry": 0.08}, "C5": {"Vzz_1e21_V_per_m2": 2.76, "asymmetry": 0.15}, "C6": {"Vzz_1e21_V_per_m2": 2.6, "asymmetry": 0.33}, "C7": {"Vzz_1e21_V_per_m2": 3.17, "asymmetry": 0.21}, "C8": {"Vzz_1e21_V_per_m2": 2.68, "asymmetry": 0.51}, "O1": {"Vzz_1e21_V_per_m2": -14.4, "asymmetry": 0.6, "Vzz_axis": "at 90° to the line to its nearest atom, an H", "isotope": "17O", "quadrupole_coupling_size_MHz": 8.94, "highest_NQR_line_MHz": 2.53}, "O2": {"Vzz_1e21_V_per_m2": -12.6, "asymmetry": 0.69, "Vzz_axis": "at 87° to its shortest bond (to C)", "isotope": "17O", "quadrupole_coupling_size_MHz": 7.83, "highest_NQR_line_MHz": 2.18}, "O3": {"Vzz_1e21_V_per_m2": -11.1, "asymmetry": 0.65, "Vzz_axis": "at 82° to its shortest bond (to C)", "isotope": "17O", "quadrupole_coupling_size_MHz": 6.86, "highest_NQR_line_MHz": 1.92}}}, "structure": {"cell": {"a": 15.122, "b": 6.395, "c": 6.796, "beta": 91.79}, "sites": [["Cd", "2e", 0, 0.164, 0.25], ["H", "4g", 0.0363, 0.3936, 0.6724], ["H", "4g", 0.1813, 0.4461, 0.4641], ["H", "4g", 0.2966, 0.1292, 0.1688], ["H", "4g", 0.3288, 0.4035, 0.9265], ["H", "4g", 0.4462, 0.0217, 0.634], ["H", "4g", 0.4594, 0.2861, 0.9527], ["C", "4g", 0.1413, 0.0538, 0.5921], ["C", "4g", 0.2297, 0.1484, 0.5692], ["C", "4g", 0.2395, 0.3538, 0.5019], ["C", "4g", 0.3048, 0.0292, 0.6159], ["C", "4g", 0.3229, 0.4381, 0.4813], ["C", "4g", 0.388, 0.1142, 0.5957], ["C", "4g", 0.3992, 0.3202, 0.5292], ["C", "4g", 0.4886, 0.4005, 0.5184], ["O", "2e", 0, 0.5125, 0.25], ["O", "4g", 0.0714, 0.1644, 0.5658], ["O", "4g", 0.1369, 0.1359, 0.1418]], "relaxed_in": "r²SCAN+rVV10", "starting_structure": "a measured one from the Crystallography Open Database"}, "ground_state": {"method": "r²SCAN+rVV10", "program": "dft", "energy_above_hull_meV_per_atom": 156, "magnetic_order": "none"}, "notes_on_the_results": {"notes": ["By Löwdin's projections, O1's p orbital along the axis of Vzz holds 1.97 electrons, and the two across it 1.59 each on average; O2's p orbital along the axis of Vzz holds 1.85 electrons, and the two across it 1.54 each on average; O3's p orbital along the axis of Vzz holds 1.81 electrons, and the two across it 1.53 each on average. These counts move charge from anions to cations, so they compare only between sites with like neighbours, and to about 0.03 electron. In our tests such counts followed large changes of a gradient, but not always those of about 10%.", "The remaining notes are on the crystal's structure and ground state.", "Its volume ends 6% smaller than in the measured structure from which it began."]}, "run_times": {"this_property": ["r²SCAN+rVV10 single point with electric field gradients (68 atoms, 60 k-points): 22 s on 16 vCPUs (AMD EPYC).", "r²SCAN+rVV10 single point (68 atoms, 60 k-points): 33 s on 16 vCPUs (AMD EPYC).", "Together these used 15 vCPU-minutes."]}}